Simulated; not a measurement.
{"formula": "La2Cu2O2TeS", "space_group": "P4mm", "property": "point defect", "of": {"defect": "Zr on La's site", "site": ["La", "1b", 0.5, 0.5, 0.2725]}, "method": {"name": "HSE06 supercell at one k-point, with the atoms held where r²SCAN left them after a search in PBEsol, and corrected for its size", "program": "VASP 6.6.1, with our DFT code for the band gap and the permittivities, and pydefect 0.10.1 for the correction"}, "notes": ["Charges from +1 to −1 were calculated, in a supercell of 64 atoms whose images lie 11.5 Å apart. There, at one mean-value k-point, away from Γ, VASP relaxed nine defect structures with PBEsol, and then, with r²SCAN, the best at each charge that the defect held. A relaxation stops, often at its first step in the second functional, once it is predicted to gain under 4 meV more in the first or 8 meV in the second, and that gain is counted. One that runs out of steps may have up to 50 meV left. The size correction (after Kumagai and Oba) uses a static permittivity of 17 to 23 by axis. Of two sites it is on the one that is lowest at a charge of +1, by 0.38 eV in PBEsol. Its other charges were started only there, and on another site its levels may differ.", "Only the nearest neighbours are listed, so longer bonds may be left out.", "The remaining notes are on the crystal's structure and ground state.", "r²SCAN puts Cu's and Ag's filled d levels too high, so such a compound's gap is typically 0.6 to 1.1 eV too narrow, and can close.", "With spin–orbit coupling a gap in r²SCAN is usually too narrow, so it needn't be nearer the real one than the gap without."], "values": {"host_band_gap_eV": 2.3, "stable_charges": [1, 0], "transition_levels": [{"charges": "+1/0", "above_valence_band_eV": 1.65, "below_conduction_band_eV": 0.65}]}, "structure": {"cell": {"a": 4.075, "c": 9.011}, "sites": [["La", "1a", 0, 0, 0], ["La", "1b", 0.5, 0.5, 0.2725], ["Cu", "2c", 0.5, 0, 0.6798], ["O", "2c", 0.5, 0, 0.1371], ["Te", "1a", 0, 0, 0.488], ["S", "1b", 0.5, 0.5, 0.8194]], "relaxed_in": "r²SCAN", "starting_structure": "a calculated one from the Open Quantum Materials Database"}, "ground_state": {"method": "r²SCAN", "program": "our DFT code", "energy_above_hull_meV_per_atom": 25, "magnetic_order": "none"}, "notes_on_the_results": {"notes": ["VASP then ran HSE06 on three of the defect's structures and on the perfect cell, with the atoms held. Those are the states that were stable in r²SCAN or might become so, with any other spin that lay lowest in PBEsol but that neither of the two could hold, and the hybrid hasn't tested any other charge. The valence-band top is the perfect cell's highest level, moved by r²SCAN's step from its k-point to the true top, and the gap of 2.3 eV is HSE06's by our DFT code. These values leave out spin–orbit coupling, which narrows the ground state's gap by 0.13 eV.", "As the Fermi level rises through the gap, the defect's charge goes from +1 to 0. (+1/0) lies 1.65 eV above the valence-band top and 0.65 eV below the conduction-band bottom. No negative state was found to be stable in the gap.", "Counting from the valence-band top, the study from r²SCAN's energies, in the same gap, has (+1/0) at 1.68 eV.", "At a charge of +1, it has 4 O at 2.06 Å, where La had 4 O at 2.37 Å, and lies 0.4 Å off the site. At a charge of 0, with one unpaired electron and 81% of the atoms' spin on one Zr, it has 4 O at 2.09 Å, where La had 4 O at 2.37 Å, and lies 0.5 Å off the site.", "Where Zr has a partly filled d or f shell, its levels are less sure, since its structures and spins come from semilocal functionals, and a hybrid too can misplace such a shell. Much of the conduction-band bottom lies on La, whose 4f levels r²SCAN misplaces, so the defect's levels are less sure than usual. At a charge of −1 the extra electrons spread widely from each of the search's usual starting structures that settled in PBEsol, whose conduction band lies too low. So three distorted starting structures were relaxed again at a k-point where that band lies 0.35 eV higher. None gave a settled structure with those electrons localised in the gap. A DX centre isn't ruled out."], "on_the_method": {"known_error": "Twenty donors' levels were 0.13 eV from measured ones on average, but the eight deeper than 0.1 eV were 0.3 off and the worst 1.2."}}, "run_times": {"this_property": ["Our DFT code, r²SCAN single point (8 atoms, 64 k-points): 10 s on 4 vCPUs (AMD EPYC).", "Our DFT code, HSE06 single point with band energies (8 atoms, 64 k-points, bands at 1 k-point): 45 s on 16 vCPUs (AMD EPYC).", "Our DFT code, r²SCAN single point with band energies (8 atoms, 128 k-points, bands at 4 k-points): 12 s on 4 vCPUs (AMD EPYC).", "Our DFT code, r²SCAN DFPT Γ-point phonons, permittivity and Born charges with their ground state (8 atoms, 100 k-points, 324-point k-mesh for the density and further k-points of its own for the field's response): 37 s on 16 vCPUs (AMD EPYC).", "pydefect, finite-size charge corrections, 12 runs: 2 to 4 s each on 4 vCPUs, summing to 31 s.", "Its runs, timed or not, include those on the perfect crystal, and the semilocal search for the defect's structures."]}}